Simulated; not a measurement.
{"formula": "C13H9BrF5N", "space_group": "Pc", "property": "electric field gradients and quadrupole couplings", "method": {"name": "r²SCAN+rVV10", "program": "dft", "known_error": "In our tests on 74 crystals, 83 quadrupole couplings of various elements lay typically 10% from the measured ones, and within 25% four times in five, though small ones can be far off."}, "notes": ["The gradients are for atoms at rest. Vzz is the tensor's principal value of largest size. A coupling is the size of eQVzz/h, for the isotope's tabulated quadrupole moment Q (Stone, IAEA, INDC(NDS)-0833, 2021). A site's number counts its element's sites in the structure's order.", "Our tests had no ²H, and no ¹⁴N in a molecule. Where water or a CH₃, NH₃ or NH₄ group turns, a measured coupling is an average, and can be far smaller.", "The remaining notes are on the crystal's structure and ground state.", "In a crystal of molecules, the gap in r²SCAN+rVV10 was typically 35 to 45% narrower than by G₀W₀ in our tests."], "caution": "Some of these results are doubtful; see the notes after them.", "values": {"sites": {"C1": {"Vzz_1e21_V_per_m2": 3.06, "asymmetry": 0.06}, "C2": {"Vzz_1e21_V_per_m2": 3.12, "asymmetry": 0.04}, "C3": {"Vzz_1e21_V_per_m2": 2.82, "asymmetry": 0.21}, "C4": {"Vzz_1e21_V_per_m2": 2.83, "asymmetry": 0.22}, "C5": {"Vzz_1e21_V_per_m2": -3.12, "asymmetry": 0.62}, "C6": {"Vzz_1e21_V_per_m2": 4.01, "asymmetry": 0.6}, "C7": {"Vzz_1e21_V_per_m2": 0.76, "asymmetry": 0.43}, "C8": {"Vzz_1e21_V_per_m2": 3.92, "asymmetry": 0.76}, "C9": {"Vzz_1e21_V_per_m2": 3.83, "asymmetry": 0.78}, "C10": {"Vzz_1e21_V_per_m2": 4.45, "asymmetry": 0.33}, "C11": {"Vzz_1e21_V_per_m2": 4.35, "asymmetry": 0.34}, "C12": {"Vzz_1e21_V_per_m2": 3.91, "asymmetry": 0.62}, "C13": {"Vzz_1e21_V_per_m2": 2.92, "asymmetry": 0.19}, "H1": {"Vzz_1e21_V_per_m2": 2.83, "asymmetry": 0.08, "isotope": "2H", "quadrupole_coupling_size_MHz": 0.195, "highest_NQR_line_MHz": 0.15}, "H2": {"Vzz_1e21_V_per_m2": 2.91, "asymmetry": 0.08, "isotope": "2H", "quadrupole_coupling_size_MHz": 0.201, "highest_NQR_line_MHz": 0.155}, "H3": {"Vzz_1e21_V_per_m2": 2.15, "asymmetry": 0.03, "isotope": "2H", "quadrupole_coupling_size_MHz": 0.148, "highest_NQR_line_MHz": 0.112}, "H4": {"Vzz_1e21_V_per_m2": 2.28, "asymmetry": 0.05, "isotope": "2H", "quadrupole_coupling_size_MHz": 0.157, "highest_NQR_line_MHz": 0.12}, "H5": {"Vzz_1e21_V_per_m2": 2.52, "asymmetry": 0.07, "isotope": "2H", "quadrupole_coupling_size_MHz": 0.174, "highest_NQR_line_MHz": 0.134}, "H6": {"Vzz_1e21_V_per_m2": 2.53, "asymmetry": 0.08, "isotope": "2H", "quadrupole_coupling_size_MHz": 0.175, "highest_NQR_line_MHz": 0.135}, "H7": {"Vzz_1e21_V_per_m2": 2.89, "asymmetry": 0.05, "isotope": "2H", "quadrupole_coupling_size_MHz": 0.2, "highest_NQR_line_MHz": 0.152}, "H8": {"Vzz_1e21_V_per_m2": 2.91, "asymmetry": 0.05, "isotope": "2H", "quadrupole_coupling_size_MHz": 0.201, "highest_NQR_line_MHz": 0.153}, "H9": {"Vzz_1e21_V_per_m2": 2.89, "asymmetry": 0.06, "isotope": "2H", "quadrupole_coupling_size_MHz": 0.2, "highest_NQR_line_MHz": 0.153}, "N": {"Vzz_1e21_V_per_m2": -2.94, "asymmetry": 0.89, "isotope": "14N", "quadrupole_coupling_size_MHz": 1.45, "highest_NQR_line_MHz": 1.41}, "Br": {"Vzz_1e21_V_per_m2": -7.8, "asymmetry": 0.55, "Vzz_axis": "at 86° to the line to its nearest atom, an H", "isotope": "79Br", "quadrupole_coupling_size_MHz": 58.3, "highest_NQR_line_MHz": 30.5}, "F1": {"Vzz_1e21_V_per_m2": 28.5, "asymmetry": 0.13}, "F2": {"Vzz_1e21_V_per_m2": 28.6, "asymmetry": 0.14}, "F3": {"Vzz_1e21_V_per_m2": 29.0, "asymmetry": 0.12}, "F4": {"Vzz_1e21_V_per_m2": 29.0, "asymmetry": 0.12}, "F5": {"Vzz_1e21_V_per_m2": 29.1, "asymmetry": 0.14}}}, "structure": {"cell": {"a": 11.246, "b": 7.647, "c": 7.74, "beta": 100.54}, "sites": [["C", "2a", 0, 0.115, 0], ["C", "2a", 0.0149, 0.312, 0.7613], ["C", "2a", 0.1188, 0.1523, 0.0781], ["C", "2a", 0.1334, 0.3504, 0.8379], ["C", "2a", 0.1832, 0.2707, -0.0044], ["C", "2a", 0.3962, 0.2039, 0.9884], ["C", "2a", 0.5245, 0.2342, 0.0752], ["C", "2a", 0.5753, 0.1392, 0.2235], ["C", "2a", 0.6006, 0.349, 0.0083], ["C", "2a", 0.6949, 0.1581, 0.3045], ["C", "2a", 0.7212, 0.3687, 0.0858], ["C", "2a", 0.769, 0.2726, 0.2342], ["C", "2a", 0.9481, 0.1951, 0.8429], ["H", "2a", 0.1599, 0.0914, 0.2012], ["H", "2a", 0.1867, 0.4409, 0.7763], ["H", "2a", 0.3255, 0.4437, 0.0541], ["H", "2a", 0.324, 0.2887, 0.2088], ["H", "2a", 0.3718, 0.0667, -0.0006], ["H", "2a", 0.3817, 0.2406, 0.85], ["H", "2a", 0.8551, 0.1661, 0.7834], ["H", "2a", 0.9487, 0.0227, 0.0628], ["H", "2a", 0.9756, 0.3734, 0.6381], ["N", "2a", 0.309, 0.3097, 0.0724], ["Br", "2a", 0.3444, 0.2827, 0.4979], ["F", "2a", 0.5081, 0.0226, 0.2897], ["F", "2a", 0.5597, 0.4414, 0.8638], ["F", "2a", 0.7389, 0.0664, 0.4491], ["F", "2a", 0.7913, 0.4805, 0.0183], ["F", "2a", 0.8841, 0.2908, 0.3092]], "relaxed_in": "r²SCAN+rVV10", "starting_structure": "a measured one from the Crystallography Open Database"}, "ground_state": {"method": "r²SCAN+rVV10", "program": "dft", "energy_above_hull_meV_per_atom": 313, "magnetic_order": "none"}, "notes_on_the_results": {"notes": ["By Löwdin's projections, Br's p orbital along the axis of Vzz holds 1.97 electrons, and the two across it 1.85 each on average. These counts move charge from anions to cations, so they compare only between sites with like neighbours, and to about 0.03 electron. In our tests an imbalance of under 0.2 electron followed the gradient poorly.", "Where the asymmetry is near 1, Vzz's sign and axis say little."]}, "run_times": {"this_property": ["r²SCAN+rVV10 single point with electric field gradients (58 atoms, 60 k-points): 25 s on 16 vCPUs (AMD EPYC).", "r²SCAN+rVV10 single point (58 atoms, 60 k-points): 68 s on 16 vCPUs (Intel Xeon).", "Together these used 25 vCPU-minutes."]}}